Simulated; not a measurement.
{"formula": "Tl2AgBr2Cl", "space_group": "Cmc2_1", "property": "refractive index and optical absorption", "method": {"name": "r²SCAN+rVV10 by independent particles, moved to HSE06's gap, without excitons, local fields, phonons or spin–orbit coupling", "program": "dft", "known_error": "In our tests on 54 crystals with direct gaps over 1.2 eV, it missed the refractive index measured below the gap by 3% on average, while Abbe numbers were about a quarter too high, and absorption near the edge was often only half the measured."}, "notes": ["Local fields would lower the index and the absorption most for light polarised perpendicular to its layers. In our tests on four layered semiconductors, that index less the one within the layers was 0.2 to 0.6 too high, so a large birefringence may be half the real one, and a small one many times too small or of the wrong sign. If p, d or f levels of Tl form a band edge, spin–orbit coupling mixes them, which can brighten a weak or forbidden transition, though not one that parity forbids.", "The onsets share the error of HSE06's gap. In our tests on ten halides of Tl or Pb, HSE06 without spin–orbit coupling missed the measured gap by 0.3 eV on average, either way.", "In our tests on five halides of Tl or Pb, HSE06's gap with the coupling was 0.4 to 1.0 eV narrower than the measured one.", "Coordinates of k are in the reciprocal axes of the conventional cell.", "The remaining notes are on the crystal's structure and ground state.", "r²SCAN+rVV10 puts Cu's and Ag's filled d levels too high, so such a compound's gap is typically 1 to 2 eV too narrow, and can close.", "With spin–orbit coupling a gap in r²SCAN+rVV10 is usually too narrow, so it needn't be nearer the real one than the gap without."], "caution": "Some of these results are doubtful; see the notes after them.", "values": {"refractive_index_at_long_wavelengths": 2.17, "electronic_permittivity": 4.69, "refractive_index_at_589_nm": 2.27, "birefringence_at_long_wavelengths": 0.001, "birefringence_at_589_nm": 0.001, "abbe_number": 14, "onset_of_direct_absorption_at_1_per_μm_eV": 3.35, "onset_above_band_gap_eV": 0.06, "onset_of_direct_absorption_at_10_per_μm_eV": 3.68, "direct_absorption_at_589_nm_per_μm": 0, "efficiency_of_an_ideal_solar_cell_0.5_μm_thick_by_direct_absorption_percent": 2.0}, "structure": {"cell": {"a": 17.955, "b": 6.467, "c": 6.395}, "sites": [["Tl", "8b", 0.166, 0.2179, 0], ["Ag", "4a", 0, 0.4013, 0.3598], ["Br", "8b", 0.1375, 0.2843, 0.5043], ["Cl", "4a", 0, 0.2199, -0.0026]], "relaxed_in": "r²SCAN+rVV10", "starting_structure": "a calculated one from the Alexandria database"}, "ground_state": {"method": "r²SCAN+rVV10", "program": "dft", "energy_above_hull_meV_per_atom": 62, "magnetic_order": "none"}, "notes_on_the_results": {"notes": ["Every transition is moved up by 0.55 eV, which makes the least direct gap 3.30 eV, as in HSE06. That is also its band gap, to within 0.02 eV.", "The transition across r²SCAN+rVV10's least direct gap, at a point near k = (0.5, 0.5, 0.42), is weak: its Kane energy 2|p|²/m is 0.11 eV, as a mean over polarisations (0.00 along a, 0.00 along b and 0.32 along c). The first transition at that point whose mean Kane energy is 1 eV or more lies 0.34 eV higher.", "The polarisations' onsets lie close together: their spread, from where one reaches 1 per μm to where all do, is 0.06 eV.", "Up to 10 eV, the mean ε₂, smoothed by 0.1 eV, has peaks of 7.2 at 6.2 eV and 3.9 at 9.0 eV.", "Spin–orbit coupling, which is left out, narrows the least direct gap by 0.26 eV, and may move the onsets by as much.", "The remaining notes are on the crystal's structure and ground state.", "The crystal's relaxation moved far from the starting structure."]}, "run_times": {"this_property": ["HSE06 single point with band energies (12 atoms, 24 k-points, bands at 4 k-points): 30 s on 16 vCPUs (Intel Xeon).", "r²SCAN+rVV10 single point with independent-particle optics (12 atoms, 75 k-points, 131 bands, k·p interpolation between the k-points): 2.1 min on 4 vCPUs (Intel Xeon).", "r²SCAN+rVV10 single point with independent-particle optics (12 atoms, 75 k-points, 1 k-point for the optics, 28 empty bands): 74 s on 4 vCPUs (Intel Xeon).", "Together these used 21 vCPU-minutes."]}}